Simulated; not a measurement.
{"formula": "Ca4Se3S", "space_group": "P2/c", "property": "spin–orbit splittings at the band edges", "method": {"name": "r²SCAN with spin–orbit coupling", "program": "dft", "known_error": "In our tests on 11 semiconductors with no atom heavier than tellurium, r²SCAN's split-off energies were typically 5% under the measured ones (in Carrier and Wei, arXiv:cond-mat/0403409), while its gaps are usually too narrow, and its spin splittings have had only one test against measurement (Sakano et al., arXiv:1205.3005)."}, "notes": ["The bands, and so the gap, were made self-consistent with spin–orbit coupling, with no atom moved.", "The crystal has an inversion, which with time reversal keeps every level twofold, so no band's spins are split.", "The remaining notes are on the crystal's structure and ground state.", "The gap in r²SCAN+rVV10 is typically 20 to 30% too narrow, by our tests."], "structure": {"cell": {"a": 7.165, "b": 8.275, "c": 7.164, "beta": 109.47}, "sites": [["Ca", "4g", 0.2518, 0.129, 0.0043], ["Ca", "4g", 0.2572, 0.3789, 0.4986], ["Se", "2e", 0, 0.1258, 0.25], ["Se", "2e", 0, 0.6243, 0.25], ["Se", "2f", 0.5, 0.8742, 0.25], ["S", "2f", 0.5, 0.3762, 0.25]], "relaxed_in": "r²SCAN+rVV10", "starting_structure": "a calculated one from the Alexandria database"}, "values": {"r²SCAN_gap_without_the_coupling_eV": 2.52, "r²SCAN_gap_with_the_coupling_eV": 2.41, "valence_top_at": "Γ", "conduction_bottom_at": "Γ", "valence_split_off_energy_eV": 0.34, "valence_spin_splitting_meV": 0, "valence_spin_splitting_coefficient_α_eV_Å": 0, "conduction_spin_splitting_meV": 0, "conduction_spin_splitting_coefficient_α_eV_Å": 0}, "ground_state": {"method": "r²SCAN+rVV10", "program": "dft", "energy_above_hull_meV_per_atom": 6, "magnetic_order": "none"}, "notes_on_the_results": {"notes": ["Without the coupling, the valence edge at Γ has three levels within 24 meV. With it, the second pair of levels there lies 17 meV lower than the first, and the third 353 meV lower. That fits one threefold level which the crystal field has split, with a split-off energy of 344 meV, though the levels' orbitals weren't examined.", "Without the coupling, the conduction edge isn't a threefold level that lies clear of the other bands, so it gets no split-off energy."]}, "run_times": {"this_property": ["r²SCAN single point (16 atoms, 36 k-points): 16 s on 4 vCPUs (AMD EPYC).", "r²SCAN single point (16 atoms, 120 k-points): 8 s on 16 vCPUs (AMD EPYC).", "r²SCAN single point with band energies (16 atoms, 36 k-points, bands at 46 k-points): 14 s on 16 vCPUs (AMD EPYC).", "r²SCAN single point with band energies (16 atoms, 36 k-points, bands at 12 k-points): 27 s on 4 vCPUs (AMD EPYC).", "r²SCAN+SOC single point with band energies (16 atoms, 36 k-points, with a search for the band edges over many further k-points): 26 s on 16 vCPUs (AMD EPYC).", "Together these used 16 vCPU-minutes."]}}